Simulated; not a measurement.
{"title": "A matched pair for the selective deposition of Mn: Mn(iPr-amd)₂, with aniline as the inhibitor, on TiN(100) and on SiO₂", "precursor": "Mn(iPr-amd)₂ [bis(N,N'-diisopropylacetamidinato)manganese]", "inhibitor": "aniline", "co-reactant": "H₂ [hydrogen]", "series": ["Selective deposition: each precursor, after aniline, on two surfaces. The first is bare TiN(100), and the second is amorphous SiO₂ with 4.1 OH per nm²"], "method": "Plane-wave PAW DFT, on periodic slabs. Learned potentials quenched any glass and proposed the poses and paths, and r²SCAN+rVV10 refined the lowest, so it gives the structures, bond lengths and charges. The other functionals' energies are single points on those structures, with hybrids only where the slab has a gap. A lower pose or path may exist, and only a few sorts of first reaction were searched. On a layer those were up to three sorts at what is left of the surface, and one attack on the inhibitor.", "known_errors": "Such calculations failed our test of whether they predict a measured selectivity. A kinetic rule, which we fixed beforehand, turned their energies into a call of growth on one surface, on the other, or with no selectivity. It was right for 22 of 50 published cases (44%), where always saying “no selectivity” is right for 25. Of the 25 selective cases it got 6 and had 3 backwards, and it called 9 of the other 25 selective. Where all the functionals agreed it was right for 19 of 38. On 24 further cases it got 11, as does that same guess. This tests the slabs, the energies and that rule together, and says nothing of any one energy's accuracy. The simpler comparisons of rates that are given here weren't tested themselves, and neither they nor the methods' agreement should be read as a forecast of whether or where a film grows. Each surface is one small, ideal patch, which is taken to stay as it is. A rate is that of the most reactive site that was found, however scarce, so a face with few such sites can seem as reactive as one with many. Steps, grain boundaries, dirt, later reactions, the precursor's decomposition in the gas and the growth of nuclei are left out, so a ratio of first steps' rates isn't a film's selectivity. This method's transition states missed our check against measurements: r²SCAN+rVV10 put 18 of 19, mostly of small molecules on silicon and metals, lower against the gas than experiments do, and was off by 0.38 eV on average (76% of their mean size, or 3.7 decades in a rate at 250 °C), and rev-vdW-DF2 by 0.30 eV (59%). A second check judged r²SCAN+rVV10's mean errors by pass marks that we fixed beforehand. Its measurements are mostly of small molecules, and its desorptions mostly of weakly bound ones, near 200 K. The 55 free-energy barriers to desorption from metals were 22% off, mostly too high, which passes, but is no better than guessing one value for all (rev-vdW-DF2 was 30% off, mostly too low, and misses). Without Au and Ag r²SCAN+rVV10's error is 32%, which would miss. The 31 on bare oxides and graphite were 18% off, which passes (rev-vdW-DF2 was 29% off, and misses). The 20 prefactors of desorption were 1.5 decades off, mostly too high, which only just passes, but is no better than guessing one value for all. The 16 free-energy barriers to a first reaction on metals were 26% off, mostly too low, which misses (rev-vdW-DF2 was 26% off, mostly too low, and misses). The 14 free-energy barriers to a layer's decomposition on metals were 51% off, mostly too high, which misses, and is no better than guessing one value for all (rev-vdW-DF2 was 50% off, and misses). The worst was four times too high, in a perfect layer that left its fragments no free site, and 3 more layers gave no value. The 10 chances that a precursor reacts at a collision were 4.2 decades off, too high in 8, which misses, and is no better than guessing one value for all (rev-vdW-DF2 was 4.0 decades off, too high in 8, and misses). About half of those references are our estimates from the dose that saturates a face, whereas the calculation is for its best site. The 12 chances that H₂ or CH₄ reacts at a collision with a metal were 1.6 decades off, too high in 12, which passes (rev-vdW-DF2 was 1.0 decades off, too high in 10, and passes). The 43 full layers' densities were 27% off, which misses. On metals the outcome was right for 42 of 43 molecules that react on heating, and 18 of 27 that leave whole, which misses. Another 5 of its slowest cases hadn't ended. No rate was checked for a precursor of Mo, Ru or Hf, on a native oxide, or for any precursor on a layer. The SiO₂ slab isn't in its lowest form. The values here count from the slab as it was prepared, unless they say otherwise.", "definitions": "Energies are electronic ones, in eV, with no zero-point term. A binding energy, a top and a reaction energy count from the surface and the molecule apart, and are negative where they lie lower. A reaction's top is its highest saddle, or what stands in for one, and its products may lie higher still. Its barrier is that top above the whole molecule's bound state, as it's given. No barrier was searched between that state and the gas or a path's start, so the desorption barrier is taken as the binding's size. A reaction's values are those of the site where its path was followed, and its product may lie lower at another. A table of the fastest reaction's rates takes each method's own fastest at each temperature. But on a layer each reaction's way in from the gas was followed too, and gives the top where it's the harder step. A layer's loss counts from the intact layer, with any co-reactant apart. It's that of one of the better-held molecules, so a weaker one may go sooner, and the last ones later. A method that has no value for it is given r²SCAN+rVV10's in the fates. Those and the uptakes are a freshly dosed layer's, before any co-reactant. A star marks what is bound to the surface, and ·H a molecule or ligand that has taken up a hydrogen.", "rates": {"about": "Rates are by transition-state theory, from each named method's energies on r²SCAN+rVV10's structures, with a value for each temperature. The spread is the range of the methods' logarithms. rev-vdW-DF2 and optB88-vdW are close kin, so their agreement shows little. Gases are ideal, with their translation, rigid rotation, symmetry number and spin. Calculated vibrations are r²SCAN+rVV10's harmonic ones, of the whole molecule and of the surface's light atoms that it engages. A small imaginary one counts as real, and any under 50 cm⁻¹ is raised to that. Estimated vibrations come from a rule of ours, which turns a gas's rigid motions into soft vibrations and is fitted to calculated ones, so their prefactors are only typical ones. On 919 calculated states, most of them outside that fit, it misses the free energy's thermal part by 12% on average (about 13-fold in a rate at 280 °C), and by far more with bulky ligands, so it's shifted to match a like calculated state where there is one. For a bulky precursor that is bonded or reacting on an insulator's layer, that shift instead comes from fits of ours to how tightly its structure is held, made on about 4,000 calculated states. With each face left out in turn, they miss those states' thermal part by 5% on average (about threefold in a rate at 250 °C). They're less sure in the most crowded states, and at a top that is no saddle. On a conductor's layer the same fits are used, and are less sure, since they were made on insulators. They're corrected there by half of their mean miss on the clean face, for that precursor or else for others. Every site is taken to cover 0.2 nm², to match the calculated one, to ignore its neighbours and to trap each molecule that strikes it while it's empty. Desorption follows from that by detailed balance. “At once” marks a constant over kT/h, about 10¹³ s⁻¹, where this theory fails and no spread is given. A reaction's rate is how fast an unreacted site is converted for good, if that were its only reaction. A product can fall back until its by-product leaves, or until a further step uses it up, which is assumed to take a second. Only the time that a site spends unreacted is counted, so a rate can exceed that step's. A reaction with no barrier, whose product lies below the bound molecule, is taken straight from the gas, with no wait as that molecule, so its rate is an upper limit. A layer's group that leaves as a molecule counts as lost only once it's in the gas. An H atom that splits off an arriving molecule on a metal is assumed not to return. The rate includes the wait for a molecule, so it can't exceed the collisions, and methods that all reach that limit may still differ on the barrier. Tunnelling, other conformers and a weakly bound molecule's free gliding are left out, so the spread isn't the whole error. These are single steps on an ideal face, and not rates of growth.", "celsius": [150, 250, 350], "pressures_Pa": {"precursor": 10, "inhibitor": 100, "co-reactant": 100}}, "surfaces": {"TiN(100)": {"is": "bare TiN(100)", "work_function_eV": {"r²SCAN+rVV10": 2.78}}, "SiO₂": {"is": "amorphous SiO₂ with 4.1 OH per nm²", "note": "This is one patch of 1.5 nm² of one glass, whose sites differ from each other and from other patches'. It has strained small rings, and hollows about 5 Å deep.", "slab's_band_edges_from_the_vacuum_eV": {"r²SCAN+rVV10": {"highest_filled": -8.15, "lowest_empty": -1.93}, "HSE06-D3(BJ)": {"highest_filled": -9.09, "lowest_empty": -1.75}}}}, "precursor_on_the_clean_surfaces": {"TiN(100)": {"cell": "1.78 nm², 160 atoms before the gas, 3×3 k-points and 510 eV", "whole_molecule": {"held_by": "1 bond between its Mn and the face's N and 3 bonds between its N and the face's Ti", "shortest_distances_Å": {"its Mn to the face's N": 2.06, "its N to the face's Ti": 2.43}, "its_most_stretched_bond": "Mn–N, by 11%", "bader_charge_of_the_bound_molecule_e": -0.27, "binding_energy_eV": {"r²SCAN+rVV10": -2.58, "rev-vdW-DF2": -2.12, "optB88-vdW": -2.56, "spread": "0.46 eV (18%)"}, "vibrations": "calculated", "desorption": {"log10_prefactor_per_second_at_250_C": 23.6, "log10_rate_constant_per_second": {"r²SCAN+rVV10": [-6.1, -0.4, 3.4], "rev-vdW-DF2": [-0.7, 4.0, 7.1], "optB88-vdW": [-5.8, -0.2]}}}, "fastest_reaction_by_r²SCAN+rVV10_at_250_C": {"equation": "Mn(iPr-amd)₂ → Mn(iPr-amd)* + iPr-amd*", "doubts": ["Some of these results are doubtful; see the notes after them."], "sort": "scission of its Mn–iPr-amd bond", "lengths_at_its_top_Å": {"Mn–N, parting": 4.0}, "bader_charge_of_the_gas's_atoms_at_its_end_e": -0.59, "reaction_energy_eV": {"r²SCAN+rVV10": -2.55, "rev-vdW-DF2": -2.52, "optB88-vdW": -2.95, "spread": "0.43 eV (17%)"}, "vibrations": "calculated and estimated", "log10_prefactor_per_second_at_250_C": 14.9, "notes_on_the_results": {"doubts": ["A constrained structure stands in for its transition state, so its rate is rough. By r²SCAN+rVV10 at 250 °C its product mostly falls back, so its rate rests on the assumed further step, and would be higher if that is quicker."]}}}, "SiO₂": {"cell": "1.45 nm², 101 atoms before the gas, 1×1 k-points and 540 eV", "whole_molecule": {"held_by": "1 bond between its Mn and the face's O and 2 hydrogen bonds between its N and the face's H", "shortest_distances_Å": {"its Mn to the face's O": 2.21, "its N to the face's H": 1.55}, "its_most_stretched_bond": "Mn–N, by 10%", "bader_charge_of_the_bound_molecule_e": 0.22, "binding_energy_eV": {"r²SCAN+rVV10": -1.78, "rev-vdW-DF2": -1.53, "optB88-vdW": -2.07, "HSE06-D3(BJ)": -1.9, "ωB97M-V": -1.85, "spread": "0.54 eV (30%)"}, "vibrations": "calculated", "desorption": {"log10_prefactor_per_second_at_250_C": 21.6, "log10_rate_constant_per_second": {"r²SCAN+rVV10": [0.4, 7.2], "rev-vdW-DF2": [7.0, 9.3], "optB88-vdW": [-2.9, 1.8, 4.9], "HSE06-D3(BJ)": [-1.0, 3.4, 6.3], "ωB97M-V": [-0.3, 6.7]}}}, "fastest_reaction_by_r²SCAN+rVV10_at_250_C": {"equation": "O–H* + Mn(iPr-amd)₂ → O–Mn(iPr-amd)* + HiPr-amd", "doubts": ["Some of these results are doubtful; see the notes after them."], "sort": "exchange of its iPr-amd with the face's O–H", "reaction_energy_with_the_by_product_in_the_gas_eV": {"r²SCAN+rVV10": -0.43, "rev-vdW-DF2": -0.42, "optB88-vdW": -0.6, "HSE06-D3(BJ)": -0.51, "ωB97M-V": -0.45, "spread": "0.18 eV (42%)"}, "desorption_barrier_of_the_by_product_eV": {"r²SCAN+rVV10": 1.8, "rev-vdW-DF2": 1.67, "optB88-vdW": 1.99, "HSE06-D3(BJ)": 1.87, "ωB97M-V": 1.89, "spread": "0.32 eV (18%)"}, "vibrations": "calculated", "notes_on_the_results": {"doubts": ["No barrier was found on the path to its product, so its rate is an upper limit."]}}}}, "inhibitor_on_the_clean_surfaces": {"TiN(100)": {"cell": "1.16 nm², 104 atoms before the gas, 3×3 k-points and 510 eV", "whole_molecule": {"held_by": "1 bond between its N and the face's Ti", "shortest_distances_Å": {"its N to the face's Ti": 2.37}, "bader_charge_of_the_bound_molecule_e": -0.05, "binding_energy_eV": {"r²SCAN+rVV10": -1.35, "rev-vdW-DF2": -1.16, "optB88-vdW": -1.31, "spread": "0.19 eV (14%)"}, "vibrations": "calculated", "desorption": {"log10_prefactor_per_second_at_250_C": 17.6, "log10_rate_constant_per_second": {"r²SCAN+rVV10": [2.8, 5.7, 7.6], "rev-vdW-DF2": [5.0, 7.5, 9.1], "optB88-vdW": [3.2, 6.0, 7.9], "spread": [2.2, 1.8, 1.5]}}}, "fastest_reaction_by_r²SCAN+rVV10_at_250_C": {"equation": "aniline → NHPh* + H*, by N–H scission, with the H going to the face's N", "doubts": ["Some of these results are doubtful; see the notes after them."], "sort": "scission of its N–H bond at the face's N", "lengths_at_its_top_Å": {"N–H, parting": 1.37, "H–N, forming": 1.25}, "bader_charge_of_the_gas's_atoms_at_its_end_e": -0.31, "reaction_energy_eV": {"r²SCAN+rVV10": -0.71, "rev-vdW-DF2": -0.42, "optB88-vdW": -0.57, "spread": "0.29 eV (41%)"}, "vibrations": "calculated and estimated", "log10_prefactor_per_second_at_250_C": 12.7, "notes_on_the_results": {"doubts": ["By r²SCAN+rVV10 at 250 °C its H could return within a second, so its rate holds only if that H is carried off."]}}, "other_reactions": [{"equation": "aniline → C₆H₆N* + H*, by C–H scission, on the face's metal atoms", "doubts": ["Some of these results are doubtful; see the notes after them."], "r²SCAN+rVV10": {"reaction_energy_eV": -0.55}, "notes_on_the_results": {"doubts": ["Its reaction energy is that of a lower form of the product, to which no way was calculated."]}}, {"equation": "aniline → C₆H₆N* + H*, by C–H scission, with the H going to the face's N", "r²SCAN+rVV10": {"reaction_energy_eV": -0.03}, "notes_on_the_results": {"doubts": ["At 250 °C its product mostly falls back."]}}]}, "SiO₂": {"cell": "1.45 nm², 101 atoms before the gas, 1×1 k-points and 540 eV", "whole_molecule": {"held_by": "1 hydrogen bond between its N and the face's H", "shortest_distances_Å": {"its N to the face's H": 1.73}, "bader_charge_of_the_bound_molecule_e": 0.11, "binding_energy_eV": {"r²SCAN+rVV10": -1.13, "rev-vdW-DF2": -1.03, "optB88-vdW": -1.3, "HSE06-D3(BJ)": -1.16, "ωB97M-V": -1.17, "spread": "0.27 eV (24%)"}, "vibrations": "calculated", "desorption": {"log10_prefactor_per_second_at_250_C": 17.4, "log10_rate_constant_per_second": {"r²SCAN+rVV10": [7.5, 9.0], "rev-vdW-DF2": [6.3, 8.5, 9.9], "optB88-vdW": [5.8, 7.7], "HSE06-D3(BJ)": [7.2, 8.8], "ωB97M-V": [7.1, 8.7]}}}, "fastest_reaction_by_r²SCAN+rVV10_at_250_C": {"equation": "OH* + aniline → NHPh* + H₂O", "doubts": ["Some of these results are doubtful; see the notes after them."], "sort": "condensation of its N–H with the face's O–H group", "lengths_at_its_top_Å": {"N–H, parting": 1.34, "O–H, parting": 1.34, "Si–N, forming": 1.85, "H–O, forming": 1.18}, "desorption_barrier_of_the_by_product_eV": {"r²SCAN+rVV10": 0.5, "rev-vdW-DF2": 0.38, "optB88-vdW": 0.46, "HSE06-D3(BJ)": 0.39, "ωB97M-V": 0.47, "spread": "0.12 eV (24%)"}, "vibrations": "calculated", "log10_prefactor_per_second_at_250_C": 11.8, "notes_on_the_results": {"doubts": ["An approximate top stands in for its transition state, so its rate is rough.", "Its top is a saddle that a separate search of ours found, and wasn't converged again here."]}}, "other_reactions": [{"equation": "aniline → NHPh* + H*, by N–H scission, opening one of the face's Si–O bonds", "r²SCAN+rVV10": {"reaction_energy_eV": -0.46}, "notes_on_the_results": {"doubts": ["At 250 °C its product mostly falls back."]}}]}}, "inhibitor_layers": {"TiN(100)": {"form": "a layer of C₆H₆N from aniline, held by N–Ti bonds (aniline → C₆H₆N* + ½ H₂)", "doubts": ["Some of these results are doubtful; see the notes after them."], "molecules_in_the_cell": 8, "height_Å": 6.5, "bonds_to_the_face": {"N–Ti": {"for_each_molecule": 1.0, "mean_Å": 1.97}}, "share_of_the_face_hidden_from_above": 0.92, "widest_opening_from_above_Å": 0.9, "widest_opening_with_one_missing_Å": 2.0, "energy_of_adding_the_first_eV": {"r²SCAN+rVV10": -1.27, "rev-vdW-DF2": -0.99, "optB88-vdW": -1.19, "spread": "0.28 eV (22%)"}, "loss_by_H₂": {"equation": "C₆H₆N* + H₂ → aniline + H*", "note": "In r²SCAN+rVV10 its top is crossed far faster than this, and the rate is set by the escape of what leaves.", "reaction_energy_with_the_by_product_adsorbed_eV": {"r²SCAN+rVV10": -0.02, "rev-vdW-DF2": 0.06, "optB88-vdW": 0.09, "spread": "0.11 eV"}, "reaction_energy_with_the_by_product_in_the_gas_eV": {"r²SCAN+rVV10": 1.66, "rev-vdW-DF2": 1.6, "optB88-vdW": 1.86, "spread": "0.26 eV (16%)"}, "vibrations": "calculated", "log10_rate_per_molecule_per_second": {"r²SCAN+rVV10": [-11.3, -7.4, -4.8], "rev-vdW-DF2": [-10.7, -6.9], "optB88-vdW": [-13.8, -9.4, -6.5]}}, "notes_on_the_results": {"doubts": ["The program warned of the cell with 4 molecules (density in vacuum).", "The program warned of the cell with 5 molecules (density in vacuum).", "The program warned of the cell with 6 molecules (density in vacuum).", "The program warned of the cell with 7 molecules (density in vacuum).", "The program warned of the cell with 8 molecules (density in vacuum).", "The program warned of the cell with 9 molecules (density in vacuum).", "The program warned of the layer with a hole (density in vacuum)."]}}, "SiO₂": {"form": "a layer of C₆H₆N from aniline, held by N–Si bonds, in place of some of the face's OH (aniline + OH* → C₆H₆N* + H₂O)", "molecules_in_the_cell": 5, "molecules_per_nm2": 3.4, "bonds_to_the_face": {"N–Si": {"mean_Å": 1.7}}, "hydrogen_bonds": {"the face's O–H to its N": {"for_each_molecule": 0.2, "mean_Å": 1.78}, "its N–H to the face's O": {"for_each_molecule": 0.2, "mean_Å": 2.17}}, "share_of_the_face_hidden_from_above": 0.81, "widest_opening_from_above_Å": 3.2, "widest_opening_with_one_missing_Å": 4.3, "energy_of_adding_the_first_eV": {"r²SCAN+rVV10": 0.11, "rev-vdW-DF2": 0.12, "optB88-vdW": -0.07, "HSE06-D3(BJ)": -0.05, "ωB97M-V": 0.0, "spread": "0.19 eV (173%)"}, "notes_on_the_results": {"doubts": ["By r²SCAN+rVV10 this form wouldn't be taken up in 100 s at 100 Pa and then stay for a second, between 100 and 300 °C, so the layer may not form.", "At 200 °C, with the inhibitor at 100 Pa and what it gives off at 0.1 Pa, this layer's free energy is about 0.4 eV a cell above that of a layer of 1 molecule, by r²SCAN+rVV10 and a lone molecule's thermal terms. So it would fill only with more of the inhibitor, or less of that gas."]}}}, "precursor_on_a_full_layer": {"TiN(100)": {"cell": "1.78 nm², with 264 atoms in the slab and its layer, 2×2 k-points and a cutoff of 510 eV", "whole_molecule": {"held_by": "no bond or hydrogen bond, going by distances", "shortest_distances_Å": {"its H to an inhibitor's H": 2.13}, "height_of_its_Mn_above_the_undisturbed_layer's_highest_heavy_atom_Å": 4.3, "bader_charge_of_the_bound_molecule_e": -0.01, "binding_energy_eV": {"r²SCAN+rVV10": -0.72, "rev-vdW-DF2": -0.62, "optB88-vdW": -0.99, "spread": "0.37 eV (51%)"}, "vibrations": "estimated", "desorption": {"log10_rate_constant_per_second": {"r²SCAN+rVV10": ["at once", "at once", "at once"], "rev-vdW-DF2": ["at once", "at once", "at once"], "optB88-vdW": [10.2, 12.2, "at once"]}}}}, "SiO₂": "It wasn't calculated, since this layer isn't shown to stay at any of these temperatures, by any of the methods."}, "precursor_on_a_layer_with_one_molecule_missing": {"TiN(100)": {"cell": "1.78 nm², with 251 atoms in the slab and its layer, 2×2 k-points and a cutoff of 510 eV", "whole_molecule": {"held_by": "no bond or hydrogen bond, going by distances", "shortest_distances_Å": {"its H to an inhibitor's H": 2.11}, "height_of_its_Mn_above_the_undisturbed_layer's_highest_heavy_atom_Å": 2.9, "bader_charge_of_the_bound_molecule_e": -0.01, "binding_energy_eV": {"r²SCAN+rVV10": -0.92, "rev-vdW-DF2": -0.79, "optB88-vdW": -1.19, "spread": "0.40 eV (43%)"}, "vibrations": "estimated", "desorption": {"log10_prefactor_per_second_at_250_C": 20.7, "log10_rate_constant_per_second": {"r²SCAN+rVV10": [11.1, 12.9, "at once"], "rev-vdW-DF2": [12.7, "at once", "at once"], "optB88-vdW": [7.9, 10.4, 12.0], "spread": [4.8, null, null]}}}}, "SiO₂": "It wasn't calculated, since this layer isn't shown to stay at any of these temperatures, by any of the methods."}, "comparison": {"about": "These are calculated steps on ideal slabs, and no forecast of whether or where a film grows, even where the methods agree. A rule that we built on such steps called 22 of 50 published cases of selective deposition rightly (44%), where always saying “no selectivity” gets 25. What follows comes from the same states as the rates above. The precursor's uptake is how often an empty site gains it for at least a second. Where the bound molecule stays that long, every collision is assumed to count, less any that a calculated saddle before that state turns back. Otherwise it's the collisions times the chance of its likeliest reaction that leaves its central atom there. It has a range where a product can fall back or carry that atom off, or where the whole molecule, if it ignored its neighbours, would fill most sites but leaves within a second, as the further step that uses that state up takes a second or no time. Where r²SCAN+rVV10 has a by-product leave within that second, its calculated exit is the further step, and gives no range. By our own criterion the inhibitor stays where a lone molecule takes the layer's form within 100 s at 100 Pa, and then can't return to the gas within a second. A form that loses an H to a metal, or an acidic one to a bare metallic nitride's N or a metal's adsorbed O (whose hop to the metal is assumed), stays instead unless it's over 0.2 eV uphill in free energy, with that H adsorbed or gone as H₂ at 0.1 Pa, and always where we lack the H's energy. The layer is then taken to be complete, unless heat removes one of its molecules, or takes one over the top of a scission on a metal (other than a β hydrogen's), within a second, which may only thin it, and the precursor then has no rate. Nor has it where a form that wouldn't last crosses such a top, or loses one of two fragments other than H, sooner than it returns to the gas. Otherwise, where no form stays the surface is taken to be clean, though a few molecules may still break there, and where only another form does, whose layer wasn't calculated, the precursor has no rate. A layer is full by our own cut-off on what a further molecule gains, and a missing molecule's site is as it was before the inhibitor came. Further bonds, cross-links and reactions of a molecule's leftover ligands are left out, and only a few sorts of loss were searched. A form that has given off a by-product is assumed not to return, though on a hydroxylated oxide it might, by taking a neighbouring OH's proton.", "the_inhibitor's_fate": {"TiN(100)": {"note": "These leave out its decomposition, which has no calculated rate.", "r²SCAN+rVV10": ["stays unless it decomposes", "stays unless it decomposes", "stays unless it decomposes"], "rev-vdW-DF2": ["stays unless it decomposes", "stays unless it decomposes", "stays unless it decomposes"], "optB88-vdW": ["stays unless it decomposes", "stays unless it decomposes", "stays unless it decomposes"]}, "SiO₂": {"r²SCAN+rVV10": ["reacts too slowly to stay", "reacts too slowly to stay", "reacts too slowly to stay"], "rev-vdW-DF2": ["reacts too slowly to stay", "reacts too slowly to stay", "reacts too slowly to stay"], "optB88-vdW": ["reacts too slowly to stay", "reacts too slowly to stay", "reacts too slowly to stay"], "HSE06-D3(BJ)": ["reacts too slowly to stay", "reacts too slowly to stay", "reacts too slowly to stay"], "ωB97M-V": ["reacts too slowly to stay", "reacts too slowly to stay", "reacts too slowly to stay"]}}, "log10_of_the_precursor's_uptake_on_TiN(100)_over_that_on_SiO₂": {"without the inhibitor": {"r²SCAN+rVV10": [0.0, 0.0, "-1.9 to 0.0"], "rev-vdW-DF2": [0.0, 0.0, "-2.2 to -0.4"], "optB88-vdW": [0.0, 0.0, 0.0], "spread": [0.0, 0.0, 2.2]}}, "at_250_C": {"the inhibitor": "By r²SCAN+rVV10, on TiN(100) the inhibitor stays unless it decomposes, and on SiO₂ it reacts too slowly to stay. On TiN(100) the layer's form lasts only if the H that it loses is carried off. On TiN(100) no rate is given for the layer's loss by heat. On SiO₂ the inhibitor would react in about 10^4.9 s, so a longer dose or a slightly lower barrier would leave some of it. On SiO₂ the inhibitor's own barrier is rough, as its top is no saddle.", "without the inhibitor": "By r²SCAN+rVV10, on TiN(100) the precursor binds by 2.6 eV and stays, and is assumed to be taken up at every collision, which is an upper limit, as any barrier on its way in is left out. On SiO₂ the precursor is taken up by reacting (O–H* + Mn(iPr-amd)₂ → O–Mn(iPr-amd)* + HiPr-amd), at about 10^4 s⁻¹. On SiO₂ DFT didn't search for a barrier on the way to that path's start, so the rate may be too high. Its calculated uptake is within tenfold on the two by all 3 methods. It's over 1 s⁻¹ on both by all 3 methods."}}, "run_times": {"about": "Measured hours of all the calculations that this pair draws on, most of which other records share. A card is a GPU.", "programs": ["dft", "dft", "PET-MAD-S 1.6.0", "dft-python", "simple-dftd3 1.7"], "r²SCAN+rVV10": {"core_hours": 4569.38}, "rev-vdW-DF2": {"core_hours": 173.85}, "optB88-vdW": {"core_hours": 152.54}, "HSE06-D3(BJ)": {"core_hours": 20.68, "card_hours": 0.09}, "ωB97M-V": {"core_hours": 90.22, "card_hours": 0.17}, "searches, and other runs": {"core_hours": 860.56, "card_hours": 0.23}}}